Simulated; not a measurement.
{"formula": "Li3ScU2Se6", "space_group": "C2/m", "property": "band gap", "method": {"name": "HSE06, without phonons or spin–orbit coupling", "program": "dft", "known_error": "We have no test on such magnets, and in our tests on four magnetic dioxides of actinides HSE06 missed the measured gap by 0.3 eV on average."}, "notes": ["The least direct gap is taken within one spin.", "HSE06 with spin–orbit coupling isn't set up here for magnets.", "Spin–orbit coupling, which is left out, splits a partly filled f shell, and may change this gap markedly.", "Coordinates of k are in the reciprocal axes of the conventional cell.", "The remaining notes are on the crystal's structure and ground state.", "A partly filled 5f shell has several states in r²SCAN, and a calculation can end in one that is up to 0.1 eV per atom above the lowest, with another gap and another ranking of the magnetic orders.", "The ground state's moments on uranium are the spins alone, without the orbital moments that spin–orbit coupling brings. The real moments on uranium, and their order, may be quite different, or they may vanish.", "r²SCAN puts the filled 5f levels of uranium too high and the empty ones too low, which can close a gap, and then makes its magnetic order unreliable.", "r²SCAN can give a metal moments that are too large, or that the real one lacks, and can choose the wrong order."], "caution": "The crystal's structure or ground state is in some doubt; see the notes after the results.", "values": {"band_gap_eV": 0.55, "gap_type": "indirect", "valence_top_at": "Γ", "conduction_bottom_at": "zone-boundary point k = (0, 1, 0)", "least_direct_gap_eV": 0.66, "least_direct_gap_at": "zone-boundary point k = (0, 1, 0)", "band_gap_with_spin_orbit_eV": null}, "structure": {"cell": {"a": 7.045, "b": 12.226, "c": 6.904, "beta": 109.68}, "sites": [["Li", "2a", 0, 0, 0], ["Li", "4g", 0, 0.3416, 0], ["Sc", "2d", 0, 0.5, 0.5], ["U", "4h", 0, 0.1677, 0.5], ["Se", "4i", 0.2665, 0, 0.7492], ["Se", "8j", 0.2416, 0.3426, 0.7538]], "relaxed_in": "r²SCAN", "starting_structure": "a calculated one from the Alexandria database"}, "ground_state": {"method": "r²SCAN", "program": "dft", "energy_above_hull_meV_per_atom": 27, "band_gap_eV": 0.0, "band_gap_with_spin_orbit_eV": 0.0, "magnetic_order": "ferromagnetic", "kind_of_order_is_decided_in_this_method": false}, "notes_on_the_results": {"notes": ["Both edges belong to the majority spin.", "The structure was relaxed as a metal's, since r²SCAN leaves it no gap.", "The remaining notes are on the crystal's structure and ground state.", "The magnetic order is undecided, since an order that lay near or below parallel spins in rougher runs has no final run on this structure.", "The ground state's bands, in r²SCAN, touch or overlap only slightly, and that functional can close a real gap.", "Spin–orbit coupling takes the ground state's density of states at the Fermi level from 0.07 to 0.00 per eV per atom."]}, "run_times": {"this_property": ["HSE06 single point with band energies, 3 runs (12 atoms, 4×4×4 k-mesh, spin-polarised): from 16 min to 56 min (both of those: bands at 3 k-points) on 32 vCPUs (Intel Xeon), summing to 2.0 h.", "PBEsol+U single point, with its SCF unconverged (12 atoms, 8 k-points, spin-polarised): 88 s on 4 vCPUs (Intel Xeon).", "PBEsol+U single point, 2 runs (12 atoms, 8 k-points, spin-polarised): 18 s to 6.2 min each on 4 vCPUs (Intel Xeon).", "PBEsol+U search for the lowest filling of the orbitals (12 atoms, 8 k-points, spin-polarised, light settings): 4.8 min on 4 vCPUs (Intel Xeon).", "Together these used 64 vCPU-hours."]}}